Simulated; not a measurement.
{"formula": "Ca2Au4AlSi3", "space_group": "P-4m2", "property": "optical response and colour of a metal", "method": {"name": "r²SCAN", "program": "dft", "known_error": "In our tests on 21 metals, its reflectance near 633 nm missed the measured one by 4 percentage points in the median, but by 19 to 28 in copper, TiN and AuAl₂, and in an earlier test by 38 in VN."}, "notes": ["The spectrum is that of independent particles, without local fields or spin–orbit coupling. The free electrons' damping isn't calculated, but taken as 0.1 eV. The transitions between bands are smeared by 0.1 eV, and their lifetimes, which would smooth peaks and dips, are left out.", "A reflectance is a flat surface's at normal incidence, and the colour is that of its mirror reflection in daylight. They and ε are means over polarisations. The film is free-standing and has that mean ε, and the sunlight is AM1.5G. The sphere is far smaller than the wavelength, and a value for a range is a mean over photon energy.", "r²SCAN puts the filled d bands of Au too high, so any transitions from them begin too low, in a true metal by some tenths of an eV.", "The lowest plasmon is taken as the first energy at which ε₁ rises through zero with an ε₂ under 2, or under 5 if that zero is sharp. The strongest peak of energy loss can lie far higher. Over 8 eV ε₁ often grazes zero, so the plasmon can be many eV wide, and another zero could have counted. Its energy hasn't been tested against measurement."], "values": {"unscreened_plasma_energy_of_free_electrons_eV": 5.64, "least_unscreened_plasma_energy_over_polarisations_eV": 5.58, "polarisation_of_plasmon_and_onset": "none, as they are those of the mean ε", "lowest_plasmon_eV": 14.68, "interband_onset_eV": null, "reflectance_percent": {"450 nm": 45, "550 nm": 44, "633 nm": 50, "650 nm": 51}, "permittivity_at_633_nm": {"ε1": -2.5, "ε2": 11}, "interband_ε2": {"0.5 eV": 40, "0.75 eV": 27, "1 eV": 19, "1.25 eV": 15, "1.5 eV": 12, "2 eV": 10, "3 eV": 11, "5 eV": 6.1}, "plasmonic_quality_−ε1/ε2_at_633_nm": 0.23, "colour_CIELAB": {"L*": 73, "a*": 3, "b*": 0, "C*": 3}, "sunlight_absorbed_by_an_opaque_piece_percent": 39, "daylight_through_a_10_nm_film_percent": 37, "width_of_hyperbolic_range_eV": 0.0, "absorption_of_a_small_sphere_in_water_um2_per_um3": {"400 to 700 nm": 21, "700 to 1350 nm": 7.4}, "mean_interband_ε2_from_800_to_2500_nm": 21}, "structure": {"cell": {"a": 4.234, "c": 10.625}, "sites": [["Ca", "2g", 0, 0.5, 0.242], ["Au", "1a", 0, 0, 0], ["Au", "1b", 0.5, 0.5, 0], ["Au", "2g", 0, 0.5, 0.6359], ["Al", "1c", 0.5, 0.5, 0.5], ["Si", "1d", 0, 0, 0.5], ["Si", "2g", 0, 0.5, 0.8652]], "relaxed_in": "r²SCAN", "starting_structure": "a calculated one from the Alexandria database"}, "ground_state": {"method": "r²SCAN", "program": "dft", "energy_above_hull_meV_per_atom": 11, "magnetic_order": "none"}, "notes_on_the_results": {"notes": ["The free electrons' plasma energy is 5.64 eV (5.6 across c and 5.7 along c). The mean ε₁ first rises through zero at 2.18 eV, but with an ε₂ of 10 that is too damped to count as a plasmon. The lowest zero that is sharp, or has little loss, is the plasmon at 14.68 eV.", "Up to 8 eV, the mean ε₂ of the transitions between bands has a local peak of 13 at 2.5 eV. It is already over 1 at 0.3 eV, the lowest energy that is looked at, so no onset is given. A clear window, in which it stays under 1 just above the plasmon, is looked for only where the plasmon lies under 5 eV.", "At 633 nm, by axis, ε is −0.67 + 11i across c and −6.2 + 10i along c. Depending on the polarisation, it reflects 46% across c and 59% along c, a contrast of 13 points.", "The absorption of a small sphere of it in water has no strong, clear peak between 0.5 and 5 eV, but rises to 75 μm² per μm³ by 5 eV. The sphere's plasmon needs ε₁ near −3.5 and a small ε₂.", "From 2.57 eV to 4.10 eV, ε₁ is negative for one polarisation and positive for another, and that is the widest of several such stretches. But to count as hyperbolic it has to be larger in size than ε₂ in both, and no such range is 0.05 eV wide. Within that stretch it comes nearest at 2.92 eV, where ε is −1.6 + 13i across c and 1.2 + 9.6i along c."]}, "run_times": {"this_property": ["r²SCAN single point with independent-particle optics (10 atoms, 300 k-points, 75-point k-mesh for the optics, 124 bands, k·p interpolation between the k-points): 58 s on 4 vCPUs (AMD EPYC)."]}}